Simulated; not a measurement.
{"formula": "SrCu6Sn6", "space_group": "Immm", "property": "relaxed structure and formation energy", "method": {"name": "r²SCAN", "program": "dft", "known_error": "On alloys and other crystals with few anions or none in our tests, it missed measured formation enthalpies by 0.05 eV per atom and volumes by 1.5% on average. Its competing phases and elements may have used any of our builds. Put on one zero, their energies agreed within 0.13 meV per atom in nine of ten, but about one magnetic run in fifty ended in another state."}, "notes": ["A learned potential took the relaxation's first steps, and DFT finished it. No distortion of lower symmetry was looked for, except any that an order of spins or orbitals brings, so the crystal may be unstable against one.", "The values with spin–orbit coupling rest on a further run, with no atom moved. All the others leave it out.", "The hull is built from a list of measured and predicted phases of these elements, in the same method. Most of those were relaxed by a learned potential and then loosely by DFT, which in a few left the potential's cell as it was.", "In our tests the cohesive energies of 22 transition metals missed by 0.4 eV per atom on average, and a compound carries its elements' errors in proportion.", "The states at the Fermi level are averaged over about 0.1 eV.", "A label such as Cu1 counts that element's sites, in the structure's order.", "The formation energy is relative to fcc Sr (ferromagnetic in r²SCAN, unlike the real metal; the moments lower that metal by about 8 meV per Sr atom), fcc Cu and grey Sn.", "Our list of phases has no other structure of this formula, so none was compared.", "r²SCAN puts grey tin, the reference for Sn, about 0.1 eV per atom too far below white tin, the metal (against the real difference in Mehl et al., arXiv:2010.07168). So a metal's formation energy can be about 0.1 eV too high for each Sn atom, as our fit to measured intermetallics also finds, with a wide scatter. That changes its energy above the hull only where elemental Sn is a competing phase."], "values": {"formation_energy_eV_per_atom": -0.015, "energy_above_hull_meV_per_atom": 137, "cohesive_energy_eV_per_atom": 3.46, "band_gap_eV": 0.0, "states_at_fermi_level_per_eV_per_atom": 0.31, "unenhanced_sommerfeld_coefficient_mJ_per_K2_per_mol_of_atoms": 0.72, "density_g_per_cm3": 7.99, "volume_Å3_per_atom": 18.88, "magnetic_order": "none", "formation_energy_with_spin_orbit_eV_per_atom": -0.013, "band_gap_with_spin_orbit_eV": 0.0, "states_at_fermi_level_with_spin_orbit_per_eV_per_atom": 0.31, "dimensions_of_bonding": 3, "is_polar": false, "nearest_neighbours_Å": {"Cu–Sn": 2.76, "Sn–Sn": 2.87, "Sr–Sn": 3.08}, "neighbours": {"Sr": "8 Sn (2 at 3.08, 4 at 3.27 and 2 at 3.28 Å) and 12 Cu at 3.59 Å", "Cu1": "6 Sn (2 at 2.76, 2 at 2.79 and 2 at 2.93 Å), 4 Cu at 2.80 Å and 2 Sr at 3.59 Å", "Cu2": "6 Sn (2 at 2.76, 2 at 2.80 and 2 at 2.92 Å), 4 Cu (2 at 2.80 and 2 at 2.81 Å) and 2 Sr at 3.59 Å", "Sn1": "7 Sn (1 at 2.87, 2 at 3.48 and 4 at 3.52 Å), 6 Cu (4 at 2.92 and 2 at 2.93 Å) and 1 Sr at 3.08 Å", "Sn2": "6 Cu (2 at 2.76 and 4 at 2.80 Å), 7 Sn (1 at 3.12, 2 at 3.24 and 4 at 3.52 Å) and 1 Sr at 3.28 Å", "Sn3": "6 Cu (4 at 2.76 and 2 at 2.79 Å), 5 Sn (2 at 3.24, 1 at 3.33 and 2 at 3.48 Å) and 2 Sr at 3.27 Å"}, "lowest_mixture_of_other_formulas": [{"formula": "SrCu9Sn4", "space_group": "I4/mcm", "share_of_atoms": 0.673, "formation_energy_eV_per_atom": -0.147, "structure_is_from": "the Materials Project"}, {"formula": "Sn", "share_of_atoms": 0.211}, {"formula": "SrCuSn2", "space_group": "Cmcm", "share_of_atoms": 0.115, "formation_energy_eV_per_atom": -0.466, "structure_is_from": "the Materials Project"}], "energy_above_that_mixture_meV_per_atom": 137}, "structure": {"cell": {"a": 5.618, "b": 9.035, "c": 9.673}, "sites": [["Sr", "2a", 0, 0, 0], ["Cu", "4h", 0, 0.252, 0.5], ["Cu", "8k", 0.25, 0.25, 0.25], ["Sn", "4g", 0, 0.3413, 0], ["Sn", "4i", 0, 0, 0.3389], ["Sn", "4j", 0.5, 0, 0.1721]], "relaxed_in": "r²SCAN", "before_relaxation": {"source": "a calculated one from the Alexandria database", "space_group": "Immm", "cell": {"a": 5.655, "b": 9.189, "c": 9.75}, "sites": [["Sr", "2a", 0, 0, 0], ["Cu", "4h", 0, 0.2545, 0.5], ["Cu", "8k", 0.25, 0.25, 0.25], ["Sn", "4g", 0, 0.3409, 0], ["Sn", "4i", 0, 0, 0.3396], ["Sn", "4j", 0.5, 0, 0.1728]]}}, "notes_on_the_results": {"notes": ["No lower state came from starting with parallel spins."]}, "run_times": {"relaxation_and_ground_state": ["The learned potential PET-MAD, first guess at the structure, which DFT may not use (13 atoms): 13 s on 4 vCPUs (AMD EPYC).", "r²SCAN single point, 2 runs (13 atoms): 32 s (160 k-points, light settings) and 33 s (45 k-points, spin-polarised) on 4 vCPUs (Intel Xeon).", "r²SCAN single point, 3 runs (13 atoms): from 5 s (160 k-points, spin-polarised, light settings) to 21 s (360 k-points) on 16 vCPUs, summing to 31 s.", "r²SCAN relaxation, 2 runs (13 atoms): 29 s (160 k-points, 7 steps) and 31 s (360 k-points, 4 steps) on 16 vCPUs (Intel Xeon).", "r²SCAN single point with band energies (13 atoms, 180 k-points, bands at 182 k-points): 36 s on 16 vCPUs (Intel Xeon).", "r²SCAN single point with density of states (13 atoms, 75 k-points, 600-point k-mesh for the density of states): 18 s on 16 vCPUs (Intel Xeon).", "r²SCAN+SOC single point with density of states (13 atoms, 75 k-points, 600-point k-mesh for the density of states): 33 s on 16 vCPUs (AMD EPYC).", "Together these used 53 vCPU-minutes."]}}